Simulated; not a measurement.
{"formula": "Ca6Au2P", "space_group": "P2_1/c", "property": "relaxed structure and formation energy", "method": {"name": "r²SCAN", "program": "dft", "known_error": "On alloys and other crystals with few anions or none in our tests, it missed measured formation enthalpies by 0.05 eV per atom and volumes by 1.5% on average. Its competing phases and elements may have used any of our builds. Put on one zero, their energies agreed within 0.13 meV per atom in nine of ten, but about one magnetic run in fifty ended in another state."}, "notes": ["A learned potential took the relaxation's first steps, and DFT finished it. No distortion of lower symmetry was looked for, except any that an order of spins or orbitals brings, so the crystal may be unstable against one.", "The values with spin–orbit coupling rest on a further run, with no atom moved. All the others leave it out.", "The hull is built from a list of measured and predicted phases of these elements, in the same method. Most of those were relaxed by a learned potential and then loosely by DFT, which in a few left the potential's cell as it was.", "In our tests the cohesive energies of 22 transition metals missed by 0.4 eV per atom on average, and a compound carries its elements' errors in proportion.", "The states at the Fermi level are averaged over about 0.1 eV.", "A label such as Ca1 counts that element's sites, in the structure's order.", "The formation energy is relative to fcc Ca, fcc Au and black P (measured enthalpies usually start from red P or else from white P, which lies higher).", "Our list of phases has no other structure of this formula, so none was compared."], "structure": {"cell": {"a": 7.033, "b": 7.739, "c": 12.335, "beta": 122.88}, "sites": [["Ca", "4e", 0.0969, 0.047, 0.2471], ["Ca", "4e", 0.2378, 0.6863, 0.0713], ["Ca", "4e", 0.3911, 0.1777, 0.065], ["Au", "4e", 0.3068, 0.1086, 0.76], ["P", "2a", 0, 0, 0]], "relaxed_in": "r²SCAN", "before_relaxation": {"source": "a calculated one from the Alexandria database", "space_group": "P2_1/c", "cell": {"a": 7.002, "b": 7.845, "c": 12.333, "beta": 123.69}, "sites": [["Ca", "4e", 0.1045, 0.0427, 0.2503], ["Ca", "4e", 0.229, 0.6851, 0.0664], ["Ca", "4e", 0.3956, 0.1764, 0.0648], ["Au", "4e", 0.3026, 0.1112, 0.7551], ["P", "2a", 0, 0, 0]]}}, "values": {"formation_energy_eV_per_atom": -0.728, "energy_above_hull_meV_per_atom": 83, "cohesive_energy_eV_per_atom": 3.25, "band_gap_eV": 0.0, "states_at_fermi_level_per_eV_per_atom": 0.43, "unenhanced_sommerfeld_coefficient_mJ_per_K2_per_mol_of_atoms": 1.02, "density_g_per_cm3": 3.92, "volume_Å3_per_atom": 31.32, "magnetic_order": "none", "formation_energy_with_spin_orbit_eV_per_atom": -0.732, "band_gap_with_spin_orbit_eV": 0.0, "states_at_fermi_level_with_spin_orbit_per_eV_per_atom": 0.5, "dimensions_of_bonding": 3, "is_polar": false, "nearest_neighbours_Å": {"Ca–P": 2.76, "Ca–Au": 3.01}, "neighbours": {"Ca1": "1 P at 2.76 Å and 2 Au at 3.01 and 3.04 Å", "Ca2": "1 P at 2.81 Å, 3 Au (1 at 3.10, 1 at 3.14 and 1 at 3.84 Å) and 1 Ca at 3.77 Å", "Ca3": "1 P at 2.78 Å and 3 Au (1 at 3.02, 1 at 3.23 and 1 at 3.52 Å)", "Au": "8 Ca at 3.01 to 3.84 Å", "P": "6 Ca (2 at 2.76, 2 at 2.78 and 2 at 2.81 Å) [PCa₆ octahedron]"}, "lowest_mixture_of_other_formulas": [{"formula": "Ca5Au2", "space_group": "C2/c", "share_of_atoms": 0.467, "formation_energy_eV_per_atom": -0.573, "structure_is_from": "the Materials Project"}, {"formula": "Ca5P3", "space_group": "P6_3/mcm", "share_of_atoms": 0.296, "formation_energy_eV_per_atom": -1.267, "structure_is_by_analogy": true}, {"formula": "Ca5Au3", "space_group": "I4/mcm", "share_of_atoms": 0.237, "formation_energy_eV_per_atom": -0.71, "structure_is_from": "the Materials Project"}], "energy_above_that_mixture_meV_per_atom": 83}, "notes_on_the_results": {"notes": ["No moments survive from a start with parallel spins."]}, "run_times": {"relaxation_and_ground_state": ["The learned potential PET-MAD, first guess at the structure, which DFT may not use (18 atoms): 11 s on 4 vCPUs (AMD EPYC).", "r²SCAN single point (18 atoms, 24 k-points, spin-polarised): 64 s on 4 vCPUs (Intel Xeon).", "r²SCAN single point, 3 runs (18 atoms): from 12 s (60 k-points, light settings) to 29 s (60 k-points, spin-polarised, light settings) on 16 vCPUs (Intel Xeon), summing to 62 s.", "r²SCAN relaxation (18 atoms, 72 k-points, 4 steps): 51 s on 16 vCPUs (Intel Xeon).", "r²SCAN single point with band energies (18 atoms, 90 k-points, bands at 165 k-points): 31 s on 16 vCPUs (Intel Xeon).", "r²SCAN single point with density of states (18 atoms, 36 k-points, 288-point k-mesh for the density of states): 22 s on 16 vCPUs (Intel Xeon).", "r²SCAN+SOC single point with density of states (18 atoms, 36 k-points, 288-point k-mesh for the density of states): 2.1 min on 16 vCPUs (Intel Xeon).", "Together these used 84 vCPU-minutes."]}}